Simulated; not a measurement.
{"formula": "NbN", "space_group": "Fm-3m", "property": "dilute substitutional solute", "of": {"solute": "Hf", "on_the_site_of": "Nb"}, "method": {"name": "r²SCAN supercell, relaxed in a fixed cell and corrected for its strain", "program": "dft", "known_error": "In pure non-magnetic metals, plain r²SCAN missed 22 measured heats of solution by 0.13 eV on average and up to 0.5, 32 changes of volume by 0.6 Å³ and up to 3.8, with transition metals' the worst, and 18 bindings with a vacancy by 0.07 eV and up to 0.2, and all three heats at saturation were 0.3 to 0.7 eV too high; no compound was checked."}, "notes": ["One atom of Hf took the place of one of Nb in a supercell of 54 atoms that repeats every 9.4 Å, and the atoms were relaxed in the fixed cell.", "No site between the atoms was calculated. Each relaxation kept its starting symmetry, so a lower form with less would have been missed. Zero-point motion and the entropy of vibrations are left out.", "The remaining notes are on the crystal's structure and ground state.", "A real form can lie above another if it is made at high pressure or temperature. DFT can also misrank two forms, as r²SCAN puts rutile above anatase, and hcp Co above bcc."], "caution": "Some of these results are doubtful; see the notes after them.", "structure": {"cell": {"a": 4.411}, "sites": [["Nb", "4a", 0, 0, 0], ["N", "4b", 0.5, 0.5, 0.5]], "relaxed_in": "r²SCAN", "starting_structure": "a measured one from the Crystallography Open Database"}, "values": {"replaces": "Nb", "heat_of_solution_from_its_element_eV": -2.46, "chemical_potential_of_the_replaced_atom_for_that_heat_from_its_element_eV": -0.69, "heat_of_solution_at_saturation_eV": -0.41, "change_of_volume_Å3_per_solute_atom": 2.9, "strongest_binding_with_a_neighbouring_vacancy_that_is_not_rare_at_that_chemical_potential_eV": null}, "ground_state": {"method": "r²SCAN", "program": "dft", "energy_above_hull_meV_per_atom": 231, "magnetic_order": "none"}, "notes_on_the_results": {"notes": ["With a vacancy of N at 2.21 Å, a check fails. The crystal itself has a lower form, into which the defect lets it relax. With the atom put back, the supercell of 54 atoms relaxes to 21 meV per atom under the crystal, or 1.16 eV in all. There N has moved furthest, by 0.24 Å, and to within 0.1 Å the space group is I4mm. So any figure below for the binding energy is only as calculated, and doesn't count as a value.", "Its heat of solution on Nb is −2.46 eV, counted from hcp Hf (space group P6_3/mmc), so dissolving it gives off heat. That is for the growth of the host that favours the solute most, with a chemical potential, counted from the element at 0 K, of −0.69 eV for Nb, in equilibrium with solid Nb₅N₆ from the Materials Project. At saturation the heat on Nb is −0.41 eV, with chemical potentials, counted from the elements at 0 K, of −2.05 eV for Hf and −0.69 eV for Nb, in equilibrium with solid HfN from OQMD. That heat depends on how stable solid HfN really is, for which only a predicted structure was used. With little or no cost even then, it may dissolve far beyond the dilute limit, or form a compound that isn't listed. The other elements' sites weren't calculated, and may be cheaper. The host lies 128 meV per atom above its competing phases, which set the chemical potentials. Its own atoms' are on average that much higher, and one element's may be several times that, which would shift the heats.", "Relaxing moves the nearest atoms: 6 N by 0.03 Å inwards on average. By the cell's stress and the host's bulk modulus, each atom of Hf would swell the crystal by 2.9 Å³, or 27% of a mean atom's volume. No moment was put on the solute.", "Its binding energy with a vacancy of N at 2.21 Å is −1.57 eV, so they repel. There the Hf, which is on Nb, moves 0.05 Å towards the empty site. With other neighbours it is −0.63 eV for Nb at 3.12 Å. Each is counted from the solute and the vacancy in cells of their own, with every cell corrected for its strain. A lone vacancy takes −1.14 eV on N and −0.74 eV on Nb, in the growth for which the heat of solution is given. A kind that takes over 0.3 eV more than the cheapest is rare, and its binding doesn't count.", "With a vacancy of Nb at 3.12 Å, a check fails. The crystal itself has a lower form, into which the defect lets it relax. With the atom put back, the supercell of 54 atoms relaxes to 26 meV per atom under the crystal, or 1.38 eV in all. There Nb has moved furthest, by 0.23 Å, and to within 0.1 Å the space group is Imm2. The electrons or holes that it frees crowd the bands of so small a supercell, which can make its energy far too high. That bears on no value, but does on any figure above for that site or pair.", "The remaining notes are on the crystal's structure and ground state.", "The crystal lies 231 meV per atom above another structure of this formula, one built by analogy with a form of TaN, in space group P-62m.", "Another structure of this formula, one from the Materials Project in space group P-6m2, lies 225 meV per atom below the crystal."]}, "run_times": {"this_property": ["Choice of a supercell: 3 s on 16 vCPUs (AMD EPYC).", "r²SCAN single point, 5 runs: from 5 s (2 atoms, 18×18×18 k-mesh) to 57 s (53 atoms, 6×6×6 k-mesh) on 4 vCPUs, summing to 1.8 min.", "r²SCAN single point, 10 runs: from 15 s (54 atoms, 3×3×3 k-mesh, spin-polarised) to 1.8 min (53 atoms, 6×6×6 k-mesh) on 16 vCPUs (AMD EPYC), summing to 8.0 min.", "r²SCAN relaxation in a fixed cell, 8 runs (3×3×3 k-mesh): from 13 s (54 atoms, 5 steps) to 74 s (53 atoms, 13 steps) on 16 vCPUs, summing to 4.5 min.", "r²SCAN relaxation in a fixed cell (53 atoms, 3×3×3 k-mesh, 8 steps): 3 s on one H100 GPU.", "r²SCAN relaxation in a fixed cell (54 atoms, 3×3×3 k-mesh, 4 steps): 23 s on 4 vCPUs (AMD EPYC 9R45).", "Together these used 3.5 vCPU-hours and 3 s of an H100.", "Its runs, timed or not, include those on the perfect crystal, but not any shared ones behind its elements' energies and its competing phases."]}}